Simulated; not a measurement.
{"formula": "FeAl3", "space_group": "P4_2/mnm", "property": "point defect", "of": {"defect": "Ge on Al's site", "site": ["Al", "8j", 0.344, 0.344, 0.2628]}, "method": {"name": "r²SCAN supercell at one k-point, searched from several starting structures in PBEsol, corrected for its size, and set against HSE06's band edges", "program": "VASP 6.6.1, with our DFT code for the band edges and the permittivity, and pydefect 0.10.1 for the correction"}, "notes": ["Charges from +1 to −1 were calculated, in a supercell of 64 atoms whose images lie 10.8 Å apart. There, at one mean-value k-point, away from Γ, VASP relaxed twelve defect structures with PBEsol, and then, with r²SCAN, the best at each charge that the defect held. A relaxation stops, often at its first step in the second functional, once it is predicted to gain under 4 meV more in the first or 8 meV in the second, and that gain is counted. One that runs out of steps may have up to 50 meV left. The size correction (after Kumagai and Oba) uses a static permittivity of 34 to 53 by axis. Of two sites it is on the one that is lowest at a charge of +1, by 0.03 eV in PBEsol. Its other charges were started only there, and on another site its levels may differ.", "Only the nearest neighbours are listed, so longer bonds may be left out. HSE06 may make the gap of a non-magnetic compound of Fe far too wide, as it does pyrite's by over 1 eV, so levels may lie nearer one edge or both than is given. The edges' error also passes into the formation energies of charged states, and of those with a shallow or localised carrier.", "The remaining notes are on the crystal's structure and ground state.", "r²SCAN puts the magnetic metals Cr, Fe and Co too low in energy beside many of their compounds, so one that has been made can seem unstable, most of all where that element is among its competing phases.", "In an intermetallic compound, boride, carbide or silicide of a transition metal, the gap in r²SCAN can be too wide as well as too narrow."], "caution": "Some of these results are doubtful; see the notes after them.", "values": {"host_band_gap_eV": 0.66, "stable_charges": [1, 0], "further_charges_may_be_stable": true, "transition_levels": [{"charges": "+1/0", "above_valence_band_eV": 0.65, "below_conduction_band_eV": 0.01, "kind": "shallow donor"}], "formation_energy_with_fermi_level_at_valence_band_top_eV": {"+1": -0.21, "0": 0.44}, "formation_energy_with_fermi_level_in_mid_gap_eV": 0.12, "growth_for_these_energies": {"favours_the_defect": "most", "chemical_potentials_from_elements_at_0_K_eV": {"Ge": 0.0, "Al": -0.15}, "in_equilibrium_with": ["the phases into which the crystal would decompose, in its place", "elemental Ge", "solid FeAl₂ (structure by analogy)", "solid Fe₄Al₁₃ from the Materials Project"]}}, "structure": {"cell": {"a": 6.239, "c": 6.265}, "sites": [["Fe", "4f", 0.1544, 0.1544, 0], ["Al", "4c", 0, 0.5, 0], ["Al", "8j", 0.344, 0.344, 0.2628]], "relaxed_in": "r²SCAN", "starting_structure": "a calculated one from the Alexandria database"}, "ground_state": {"method": "r²SCAN", "program": "our DFT code", "energy_above_hull_meV_per_atom": 19, "magnetic_order": "none"}, "notes_on_the_results": {"notes": ["Aligned by the mean electrostatic potential, HSE06's valence-band top lies 0.29 eV below r²SCAN's, and its conduction-band bottom 0.10 eV above r²SCAN's, whose gap is 0.27 eV with the supercell's settings. Unless it is said below, a deep level stays put while those edges move, so its depth changes by that edge's shift.", "The level (+1/0) is shallow: no deeper state of its electron was found by a search that began in PBEsol, and a hydrogen-like model with a calculated band mass of 0.98 free-electron masses binds it by under 0.01 eV.", "At a charge of +1, it has 3 Fe at 2.30 to 2.39 Å and 3 Al at 2.75 to 2.80 Å, where Al had 3 Fe at 2.35 to 2.44 Å and 3 Al at 2.75 to 2.79 Å.", "These energies put the crystal 19 meV per atom above its competing phases of other formulas, which is within the functional's error, so it is taken as level with them, which narrows the chemical potentials' range or fixes them.", "This method can miss carriers that trap themselves on low-spin Co in its oxides, so it may miss one on Fe here, and a shallow level may in truth be deep. At a charge of −1 the extra electrons spread widely from each of the search's usual starting structures that settled in PBEsol, whose conduction band lies too low. A DX centre isn't ruled out.", "With the Fermi level at the valence-band top, the formation energy is 1.47 eV at a charge of −1. By these runs that charge is never stable, and in a larger cell the defect may not keep it.", "With the Fermi level less than 0.21 eV above the valence-band top its energy is below zero, so it would form until it had pushed the Fermi level back."], "on_the_method": {"known_error": "Twenty donors' levels were 0.15 eV from measured ones on average, but the seven deeper than 0.1 eV were 0.4 off and the worst 1.4; formation energies were 0.5 eV off for Schottky and Frenkel pairs, nearly all in halides, and a like calculation of neutral oxygen vacancies was 0.8 eV off."}}, "run_times": {"this_property": ["Our DFT code, r²SCAN single point (16 atoms, 36 k-points): 6 s on 4 vCPUs (Intel Xeon Platinum 8488C).", "Our DFT code, HSE06 single point with band energies (16 atoms, 54 k-points, bands at 3 k-points): 60 s on 16 vCPUs (Intel Xeon).", "Our DFT code, r²SCAN single point with band energies (16 atoms, 5×5×5 k-mesh, bands at 4 k-points): 8 s on 4 vCPUs (Intel Xeon 6975P-C).", "Our DFT code, r²SCAN DFPT Γ-point phonons, permittivity and Born charges with their ground state (16 atoms, 5×5×5 k-mesh, further k-points of its own for the field's response): 42 s on 16 vCPUs (AMD EPYC).", "pydefect, finite-size charge corrections, 11 runs: 2 to 4 s each on 4 vCPUs, summing to 30 s.", "Its runs, timed or not, include those on the perfect crystal, and any on an element, but not those behind its hull of competing phases."]}}